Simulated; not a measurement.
{"formula": "ZnBe3Se4", "space_group": "P-43m", "property": "point defect", "of": {"defect": "interstitial Be"}, "method": {"name": "HSE06 supercell at one k-point, with the atoms held where r²SCAN left them after a search in PBEsol, and corrected for its size", "program": "VASP 6.6.1, with our DFT code for the band gap and the permittivities, and pydefect 0.10.1 for the correction", "known_error": "This sort of defect wasn't checked systematically, but donors' levels deeper than 0.1 eV were 0.3 eV from measured ones on average, and anion vacancies' 0.5 eV."}, "notes": ["Charges from +2 to −2 were calculated, in a supercell of 64 atoms whose images lie 10.6 Å apart. There, at one mean-value k-point, away from Γ, VASP relaxed eleven defect structures with PBEsol, and then, with r²SCAN, the best at each charge that the defect held. A relaxation stops, often at its first step in the second functional, once it is predicted to gain under 4 meV more in the first or 8 meV in the second, and that gain is counted. One that runs out of steps may have up to 50 meV left. The size correction (after Kumagai and Oba) uses a static permittivity of 8.1.", "Each charge's spin was chosen at a k-point that splits degenerate levels, and in PBEsol unless another came close there, so a higher one may be the true one. Only its likeliest places were calculated, so a lower one may have been missed. Only the nearest neighbours are listed, so longer bonds may be left out.", "The remaining notes are on the crystal's structure and ground state.", "The gap in r²SCAN is typically 20 to 30% too narrow, by our tests."], "caution": "Some of these results are doubtful; see the notes after them.", "values": {"host_band_gap_eV": 3.56, "stable_charges": null, "transition_levels": [{"charges": "+2/-1", "above_valence_band_eV": null, "below_conduction_band_eV": null}, {"charges": "-1/-2", "above_valence_band_eV": 3.1, "below_conduction_band_eV": 0.46}]}, "structure": {"cell": {"a": 5.293}, "sites": [["Zn", "1a", 0, 0, 0], ["Be", "3c", 0, 0.5, 0.5], ["Se", "4e", 0.2618, 0.2618, 0.2618]], "relaxed_in": "r²SCAN", "starting_structure": "a calculated one, made by putting other elements into a structure from the Materials Project or the Crystallography Open Database and relaxing it with the learned potential PET-OMat"}, "ground_state": {"method": "r²SCAN", "program": "our DFT code", "energy_above_hull_meV_per_atom": 25, "magnetic_order": "none"}, "notes_on_the_results": {"notes": ["VASP then ran HSE06 on five of the defect's structures and on the perfect cell, with the atoms held. Those are the states that were stable in r²SCAN or might become so, and the hybrid hasn't tested any other charge. The valence-band top is the perfect cell's highest level, moved by r²SCAN's step from its k-point to the true top, and the gap of 3.6 eV is HSE06's by our DFT code.", "The study in r²SCAN has these doubts. At a charge of 0 the search missed a lower structure, that of the next charge, so its energy and levels aren't settled. The hybrid ran only on its structures, so a level beside a charge of 0 isn't settled here either.", "As the Fermi level rises through the gap, the defect's charge seems to go from +2 to −1, then −2. (+2/−1) isn't settled, and came out 2.75 eV above the valence-band top and 0.81 eV below the conduction-band bottom. It takes more than one electron at once (negative U), and there the charge +1 lies 0.25 eV higher and 0 lies 0.26 eV higher. (−1/−2) lies 3.10 eV above the valence-band top and 0.46 eV below the conduction-band bottom.", "Counting from the valence-band top, the study from r²SCAN's energies, in the same gap, has (+2/−1) at 2.74 eV; (−1/−2) at 3.08 eV. Not all of that study's levels are settled.", "At a charge of +2, it has 4 Se at 2.19 to 2.22 Å. At a charge of −1, with one unpaired electron and 51% of the atoms' spin on one Be, it has 2 Be at 2.11 to 2.25 Å, 3 Se at 2.17 to 2.32 Å and 1 Zn at 2.33 Å, and 2 Be atoms have moved 1.0 to 1.3 Å off their sites. At a charge of −2, it has 2 Be at 2.12 to 2.21 Å, 3 Se at 2.17 to 2.37 Å and 1 Zn at 2.30 Å, and 2 Be atoms have moved 0.9 to 1.2 Å off their sites.", "At a charge of −1 or −2 the defect has more electrons than its kind usually holds. The extra electrons may be trapped on the host's atoms beside it, and no run shows whether they would be lower if trapped far away.", "HSE06 often makes so wide a gap too narrow, by a few tenths of an eV or, in the widest, by over 2 eV, so levels may lie further from one edge or both than is given, and one just inside the true gap may be missed."]}, "run_times": {"this_property": ["Our DFT code, r²SCAN single point (8 atoms, 54 k-points): 6 s on 4 vCPUs (AMD EPYC).", "Our DFT code, HSE06 single point (8 atoms, 32 k-points): 10 s on 16 vCPUs (AMD EPYC).", "Our DFT code, r²SCAN single point with band energies (8 atoms, 128 k-points, bands at 4 k-points): 9 s on 4 vCPUs (AMD EPYC).", "Our DFT code, r²SCAN DFPT Γ-point phonons, permittivity and Born charges with their ground state (8 atoms, 54 k-points, further k-points of its own for the field's response): 44 s on 4 vCPUs (AMD EPYC).", "pydefect, finite-size charge corrections, 17 runs: 2 to 4 s each on 4 vCPUs, summing to 44 s.", "Its runs, timed or not, include those on the perfect crystal, and the semilocal search for the defect's structures."]}}